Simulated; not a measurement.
{"formula": "Cs2TlCa2Cl7", "space_group": "I4/mmm", "property": "effective masses", "method": {"name": "r²SCAN+rVV10 without spin–orbit coupling or phonons, as the bare bands' conductivity masses, averaged over each edge's carriers at 300 K", "program": "The DFT code and BoltzTraP2 26.3.1"}, "notes": ["A carrier's mass is the harmonic mean over directions.", "The distance to the next band is the least at one k-point, among the states within 0.1 eV of the edge.", "Spin–orbit coupling on its heavy atoms can change the masses markedly.", "Values are capped at 50 mₑ. A heavier mass is only rough, and the interpolation's noise can make it far too light.", "Coordinates of k are in the reciprocal axes of the conventional cell.", "The remaining notes are on the crystal's structure and ground state.", "Without spin–orbit coupling, the gap in r²SCAN+rVV10 of a halide of Tl or Pb is typically about 10% too narrow.", "With spin–orbit coupling a gap in r²SCAN+rVV10 is usually too narrow, so it needn't be nearer the real one than the gap without."], "caution": "Some of these results are doubtful; see the notes after them.", "structure": {"cell": {"a": 5.316, "c": 27.528}, "sites": [["Cs", "4e", 0, 0, 0.1814], ["Tl", "2a", 0, 0, 0], ["Ca", "4e", 0, 0, 0.403], ["Cl", "2b", 0, 0, 0.5], ["Cl", "4e", 0, 0, 0.3053], ["Cl", "8g", 0, 0.5, 0.0917]], "relaxed_in": "r²SCAN+rVV10", "starting_structure": "a calculated one from the Alexandria database"}, "values": {"electron_mass_mₑ": 1.0, "electron_masses_by_direction_mₑ": {"in the ab plane": 0.86, "along c": 1.9}, "electron_density_of_states_mass_mₑ": 1.0, "effective_density_of_conduction_states_at_300_K_per_cm3": 2.5e+19, "conduction_bottom_at": "zone-boundary point k = (0, 0, 1)", "distance_to_the_next_conduction_band_eV": 0.78, "hole_mass_mₑ": 4.8, "hole_masses_by_direction_mₑ": {"in the ab plane": 3.3, "along c": "over 50"}, "hole_density_of_states_mass_mₑ": 10, "effective_density_of_valence_states_at_300_K_per_cm3": 8.2e+20, "valence_top_at": "zone-boundary point k = (0.5, 0, 0.5)", "distance_to_the_next_valence_band_eV": 0.0}, "ground_state": {"method": "r²SCAN+rVV10", "program": "dft", "energy_above_hull_meV_per_atom": 44, "magnetic_order": "none"}, "notes_on_the_results": {"notes": ["Holes, whose edge lies at the zone-boundary point k = (0.5, 0, 0.5): 3.32 mₑ in the ab plane and 52 along c, with a harmonic mean of 4.82. Their density-of-states mass, with all bands and valleys, is 10.2 mₑ. At the edge's own wavevector, the next band lies 0.30 eV lower. Among the states within 0.1 eV of the edge, that vertical distance falls to zero."], "on_the_method": {"known_error": "We have no test on bands as narrow as its holes', whose masses depend strongly on the functional, and whose real carriers often hop as small polarons."}}, "run_times": {"this_property": ["r²SCAN+rVV10 single point with band energies, 2 runs (12 atoms, 25 k-points): 7 s (bands at 1 k-point) and 11 s (bands at 21 k-points) on 4 vCPUs.", "r²SCAN+rVV10 single point with band energies, 4 runs (12 atoms, 25 k-points): from 13 s (bands at 320 k-points) to 22 s (bands at 121 k-points) on 16 vCPUs, summing to 67 s.", "BoltzTraP2, band interpolation and Boltzmann transport (12 atoms, 9 bands, 355 irreducible k-points): 3 s on 4 vCPUs (AMD EPYC).", "Together these used 19 vCPU-minutes."]}}